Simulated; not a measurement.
{"formula": "FrK4F5", "space_group": "C2/m", "property": "lattice thermal conductivity", "of": {"temperature_K": 600}, "method": {"name": "the phonons' Boltzmann equation with three-phonon, four-phonon and isotope scattering, and wave-like tunnelling between branches, on forces from r²SCAN", "program": "The DFT code, phono3py 4.13 and FourPhonon 1.3, with our own scripts for the force constants", "known_error": "In our tests near 300 K, some in PBEsol, crystals that were too anharmonic for this method or had imaginary modes came out at 0.3 to 4 times the measured value."}, "notes": ["The crystal is taken as perfectly ordered, and any mixing of its elements on one kind of site, as in a solid solution, would usually lower the conductivity, and greatly if their masses differ widely.", "An element's sites are numbered in the order in which the structure lists them.", "Fr is taken as one isotope, and the defects that radioactive decay leaves in a real crystal, which lower its conductivity, are left out.", "Wavevectors q are in the reciprocal axes of the conventional cell.", "The vibrations are calculated without spin–orbit coupling, which can shift them with such heavy atoms.", "The remaining notes are on the crystal's structure and ground state.", "Nearly all the compounds of Fr from which the hull is built are copies of like elements' compounds, so a missing competing phase is likelier than usual.", "The gap of a halide in r²SCAN is typically 25 to 35% too narrow, by our tests.", "With spin–orbit coupling a gap in r²SCAN is usually too narrow, so it needn't be nearer the real one than the gap without."], "caution": "Some of these results are doubtful; see the notes after them.", "values": {"conductivity_W_per_m_K": null}, "structure": {"cell": {"a": 12.834, "b": 3.895, "c": 9.562, "beta": 119.22}, "sites": [["Fr", "2a", 0, 0, 0], ["K", "4i", 0.2, 0, 0.7882], ["K", "4i", 0.4021, 0, 0.5948], ["F", "2c", 0, 0, 0.5], ["F", "4i", 0.2077, 0, 0.3209], ["F", "4i", 0.3863, 0, 0.1191]], "relaxed_in": "r²SCAN", "starting_structure": "a guess, made by putting other elements into another crystal's structure, with its cell estimated from like compounds, by learned potentials and a fit to DFT's volumes"}, "ground_state": {"method": "r²SCAN", "program": "dft", "energy_above_hull_meV_per_atom": 29, "magnetic_order": "none"}, "notes_on_the_results": {"notes": ["The conductivity isn't settled, since in displacements as large as thermal motion's at 600 K the cubic forces are 42.3% of the harmonic ones, and we trust force constants of the lattice at rest only up to 30%. The fitted force constants give no imaginary phonon.", "Its phonons' widths are on average 32.0% of their frequencies, counting none as over 100%, where we trust this perturbation theory only up to 8%. Without four-phonon scattering, whose calculated rates are unsure once they are so high, the mean width would be 11.3%. The solution itself came to 0.53 W/(m K), as a mean over directions. That and the figures below may be far off, and count as no values. In our tests, crystals that were too anharmonic mostly came out at 0.4 to 0.9 times their measured conductivities, but CuI at 4 times. The force constants were fitted to the forces in 142 randomly displaced supercells, with Born charges found by perturbation theory with r²SCAN.", "By direction, the solution came to 0.50 W/(m K) along a, 0.67 along b and 0.46 along c, and its principal values are 0.43, 0.50 and 0.67. The lowest lies 14° from the normal to a and b.", "The heat capacity is 1.96 MJ/(m³ K). In displacements as large as classical thermal motion's, the cubic forces are 42% of the harmonic ones. The strongest bonds set that figure, which says little of a loosely held atom. Over all the modes, most of which carry little heat, the phonons' widths are on average 32.0% of their frequencies, and would be 11.3% without four-phonon scattering. Four-phonon collisions make 28% of the scattering of those that carry the heat.", "Half of the heat is carried by phonons below 31 cm⁻¹, and nine tenths below 137, in a spectrum that reaches 311. Half is carried by free paths of over 2.7 nm, in modes that hold 0.89% of the heat capacity. Half is carried by phonons that are faster than 1.6 km/s, and half by those that live longer than 1.7 ps. These medians follow whichever modes still carry the heat, so more scattering can raise them.", "By frequency, in steps of 25 cm⁻¹ from zero, the shares of the heat are 39, 26, 11, 8, 4, 3, 1, 1 and 2%, with 5% above 225. By branch, counted from the lowest at each wavevector, the first 6 carry 30, 20, 19, 5, 4 and 3%, and the other 24 together 19%.", "These are the 8 modes with the largest shares of the heat on this mesh of 1,050 wavevectors, each with its number of equivalent wavevectors, its frequency, speed and lifetime, and their joint share: branch 1 at q = (0, 1/15, 0), ×2, 10 cm⁻¹, 1.7 km/s, 63 ps, 5.5%; branch 2 at q = (1/5, 1/15, −1/7), ×4, 14 cm⁻¹, 1.7 km/s, 35 ps, 4.8%; branch 1 at q = (1/5, 1/15, −1/7), ×4, 13 cm⁻¹, 1.6 km/s, 22 ps, 2.6%; branch 1 at q = (1/5, 0, −1/7), ×2, 9 cm⁻¹, 1.6 km/s, 33 ps, 2.3%; branch 3 at q = (0, 1/15, 0), ×2, 21 cm⁻¹, 3.5 km/s, 5.7 ps, 2.1%; branch 2 at q = (0, 0, 1/7), ×2, 12 cm⁻¹, 2.4 km/s, 11 ps, 1.8%; branch 1 at q = (1/5, 1/15, 0), ×4, 15 cm⁻¹, 2.0 km/s, 8.3 ps, 1.6%; branch 3 at q = (1/5, 0, −1/7), ×2, 21 cm⁻¹, 3.2 km/s, 5.4 ps, 1.6%. The modes nearest Γ also stand for the longer waves that the mesh misses, so their shares, and those of the lowest frequencies, depend on the mesh. The four-phonon rates are sampled at random, so the lifetime and share of a mode that is scattered mostly that way can be far off.", "It would be 29% higher without four-phonon scattering, the same with one isotope of each element, and the same by relaxation times, which treat every collision as resisting the flow. Tunnelling between modes gives 55% of it, or 0.29 W/(m K), which is left out of the shares of the heat above. Our own correction for the longest sound waves, which phono3py's mesh samples poorly, gives 6% of the conductivity. In grains of 100 nm, whose walls scatter every phonon, it is 0.51 W/(m K), or 96% as much. That includes 0.29 W/(m K) of tunnelling, which was calculated again with the walls' scattering added to the modes' widths. Of the heat in those grains, tunnelling aside, half is carried below 38 cm⁻¹ and nine tenths below 146, and the lowest three branches carry 64%. With tunnelling, the conductivity within such a grain is 0.47 W/(m K) along a, 0.62 along b and 0.44 along c. Tunnelling isn't calculated again for the mean values without four-phonon scattering and with one isotope of each element, but is held at 0.29 W/(m K).", "By the fitted force constants, the lowest optical mode at Γ is 48 cm⁻¹, moving the atoms mostly along b, with 48% of its kinetic energy on Fr, 32% on K (26% on K2) and 20% on F (13% on F2); and the lowest mode of the waves that double the cell, at q = (0, 0, 1/2), is 28 cm⁻¹, moving the atoms mostly along b, with 86% of its kinetic energy on Fr. Under 40 cm⁻¹ the fit can be off by tens of cm⁻¹, and can hide a weak instability. A mode can be low because its atoms are heavy, so these shares needn't show which atom is held most loosely.", "At 600 K its phonons are strongly damped. Heat then also shifts their frequencies, which is left out, and can change the value by a third or more.", "A separate calculation of its harmonic spectrum, by frozen waves, found no imaginary mode at its own wavevectors."]}, "run_times": {"this_property": ["Drawing of randomly displaced supercells: 1 s on 4 vCPUs (Intel Xeon).", "r²SCAN single point, 134 runs: from 22 s (30 atoms, 4 k-points) to 97 s (50 atoms, 4 k-points) on 4 vCPUs (Intel Xeon), summing to 2.0 h.", "r²SCAN single point, 12 runs (50 atoms): from 22 s (2×2×2 k-mesh) to 2.0 min (8 k-points) on 16 vCPUs (Intel Xeon), summing to 8.8 min.", "r²SCAN DFPT permittivity and Born charges with their ground state (10 atoms, 48 k-points, 96-point k-mesh for the field's response in a reduced basis, 160-point k-mesh for the sum of the electric susceptibility): 2.9 min on 16 vCPUs (Intel Xeon).", "phono3py and FourPhonon, phonon Boltzmann transport with three-phonon scattering and randomly sampled four-phonon processes, after a fit of force constants to given forces (10 atoms, 1,050 three-phonon q-points): 6.2 min on 16 vCPUs (AMD EPYC).", "Together these used 13 vCPU-hours."]}}